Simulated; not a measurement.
{"series": "Competing phases: rutile TiO₂ with n times 1 Pb for Ti and 2 Ta for Ti, in the lowest arrangement found, stress-free", "what_changes": "the share", "about": "These values are gathered from the members' own records, and the series may have further members that aren't given here. A pair of members is compared in the methods that have both. The methods disagree on it if two put it in opposite orders, each by more than any stated margin, and it's otherwise too close to tell if one is within that margin. Signs are counted likewise. A percentage is null where the mean size is within the margin. Agreement between methods doesn't show that they're right.", "quantities": [{"quantity": "the anatase phase's energy over the rutile one's, in meV per formula unit", "methods_and_checks": [{"for": ["n = 0"], "about": "DFT in VASP at 0 K, in small ordered cells, from structures that the learned potential PET-MAD proposed. Each functional has its own relaxations, but for HSE06, which is on the r²SCAN+rVV10 structures. Of the checks against measurements that bear on such cells, r²SCAN+rVV10 passed none and missed 1, as the members' records say. Every method here puts undoped anatase, brookite and α-PbO₂-type TiO₂ below rutile, though all three are measured to lie above it."}, {"for": ["n = 1 in 16 formula units, Ti₁₃PbTa₂O₃₂", "n = 1 in 8 formula units, Ti₅PbTa₂O₁₆"], "about": "DFT in VASP at 0 K, in small ordered cells, from structures that the learned potential PET-MAD proposed. Each functional has its own relaxations, but for HSE06, which is on the r²SCAN+rVV10 structures. Of the checks against measurements that bear on such cells, r²SCAN+rVV10 passed none and missed 1, as the members' records say. A doped cell is one arrangement in one shape of cell, either of which can decide the sign of a change. Every method here puts undoped anatase, brookite and α-PbO₂-type TiO₂ below rutile, though all three are measured to lie above it."}], "members": [{"member": "n = 0", "r²SCAN+rVV10": -4.3, "PBEsol": -62.8, "LDA": -34.6, "HSE06": -91.3}, {"member": "n = 1 in 16 formula units, Ti₁₃PbTa₂O₃₂", "note": "As the cell repeats, its added Ta and Pb atoms form endless rows of sites under 4.7 Å apart. ", "r²SCAN+rVV10": -3.2, "PBEsol": -63.1, "LDA": -24.3, "HSE06": -111.2}, {"member": "n = 1 in 8 formula units, Ti₅PbTa₂O₁₆", "note": "As the cell repeats, its added Pb and Ta atoms form an endless network of sites under 4.7 Å apart. The rutile cell ends in another form in PBEsol than in r²SCAN+rVV10 and the LDA, so their values are for different structures, in which some distances differ by about 1.8 Å or more, even at one volume. The functionals end in different forms of the rutile cell, whose framework's bonds number 45 in r²SCAN+rVV10, 44 in PBEsol and 47 in the LDA. The anatase cell ends in another form in the LDA than in r²SCAN+rVV10 and PBEsol, so their values are for different structures, in which some distances differ by about 0.9 Å or more, even at one volume. HSE06's energy for the rutile cell isn't for the form that r²SCAN+rVV10 kept, but for another of that functional's relaxed forms, which HSE06 puts 29 meV per formula unit lower.", "r²SCAN+rVV10": -102.6, "PBEsol": -122.5, "LDA": -120.6, "HSE06": -170.3}], "agreement": {"margin": 1.5, "all methods": {"on_each_member's_sign": {"agree": 3, "disagree": 0}, "on_each_pair's_order": {"agree": 2, "disagree": 1}}, "PBEsol against r²SCAN+rVV10": {"on_each_member's_sign": {"agree": 3, "disagree": 0}, "on_each_pair's_order": {"agree": 2, "disagree": 0, "too_close_to_tell": 1}, "mean_difference": -46.1, "mean_absolute_difference_as_percent_of_the_mean_size": 125.6, "mean_absolute_difference_in_changes_between_members_as_percent_of_their_mean_size": 40.2}, "LDA against r²SCAN+rVV10": {"on_each_member's_sign": {"agree": 3, "disagree": 0}, "on_each_pair's_order": {"agree": 2, "disagree": 0, "too_close_to_tell": 1}, "mean_difference": -23.1, "mean_absolute_difference_as_percent_of_the_mean_size": 63.0, "mean_absolute_difference_in_changes_between_members_as_percent_of_their_mean_size": 12.4}, "HSE06 against r²SCAN+rVV10": {"on_each_member's_sign": {"agree": 3, "disagree": 0}, "on_each_pair's_order": {"agree": 2, "disagree": 0, "too_close_to_tell": 1}, "mean_difference": -87.6, "mean_absolute_difference_as_percent_of_the_mean_size": 238.6, "mean_absolute_difference_in_changes_between_members_as_percent_of_their_mean_size": 40.5}}}, {"quantity": "the α-PbO₂-type phase's energy over the rutile one's, in meV per formula unit", "methods_and_checks": [{"for": ["n = 0"], "about": "DFT in VASP at 0 K, in small ordered cells, from structures that the learned potential PET-MAD proposed. Each functional has its own relaxations, but for HSE06, which is on the r²SCAN+rVV10 structures. Of the checks against measurements that bear on such cells, r²SCAN+rVV10 passed none and missed 1, as the members' records say. Every method here puts undoped anatase, brookite and α-PbO₂-type TiO₂ below rutile, though all three are measured to lie above it."}, {"for": ["n = 1 in 16 formula units, Ti₁₃PbTa₂O₃₂", "n = 1 in 8 formula units, Ti₅PbTa₂O₁₆"], "about": "DFT in VASP at 0 K, in small ordered cells, from structures that the learned potential PET-MAD proposed. Each functional has its own relaxations, but for HSE06, which is on the r²SCAN+rVV10 structures. Of the checks against measurements that bear on such cells, r²SCAN+rVV10 passed none and missed 1, as the members' records say. A doped cell is one arrangement in one shape of cell, either of which can decide the sign of a change. Every method here puts undoped anatase, brookite and α-PbO₂-type TiO₂ below rutile, though all three are measured to lie above it."}], "members": [{"member": "n = 0", "r²SCAN+rVV10": -26.6, "PBEsol": -22.4, "LDA": -28.5, "HSE06": -6.2}, {"member": "n = 1 in 16 formula units, Ti₁₃PbTa₂O₃₂", "note": "As the cell repeats, its added Ta and Pb atoms form endless rows of sites under 4.7 Å apart. The α-PbO₂-type cell is partly rebuilt, since its framework has 3 bonds that the ideal phase lacks.", "r²SCAN+rVV10": -60.8, "PBEsol": -51.3, "LDA": -64.4, "HSE06": -40.5}, {"member": "n = 1 in 8 formula units, Ti₅PbTa₂O₁₆", "note": "As the cell repeats, its added Pb and Ta atoms form an endless network of sites under 4.7 Å apart. The rutile cell ends in another form in PBEsol than in r²SCAN+rVV10 and the LDA, so their values are for different structures, in which some distances differ by about 1.8 Å or more, even at one volume. The functionals end in different forms of the rutile cell, whose framework's bonds number 45 in r²SCAN+rVV10, 44 in PBEsol and 47 in the LDA. The α-PbO₂-type cell is partly rebuilt, since its framework has 3 bonds that the ideal phase lacks. HSE06's energy for the rutile cell isn't for the form that r²SCAN+rVV10 kept, but for another of that functional's relaxed forms, which HSE06 puts 29 meV per formula unit lower.", "r²SCAN+rVV10": -123.0, "PBEsol": -76.7, "LDA": -132.4, "HSE06": -43.2}], "agreement": {"margin": 1.5, "all methods": {"on_each_member's_sign": {"agree": 3, "disagree": 0}, "on_each_pair's_order": {"agree": 3, "disagree": 0}}, "PBEsol against r²SCAN+rVV10": {"on_each_member's_sign": {"agree": 3, "disagree": 0}, "on_each_pair's_order": {"agree": 3, "disagree": 0}, "mean_difference": 20.0, "mean_absolute_difference_as_percent_of_the_mean_size": 28.5, "mean_absolute_difference_in_changes_between_members_as_percent_of_their_mean_size": 43.7}, "LDA against r²SCAN+rVV10": {"on_each_member's_sign": {"agree": 3, "disagree": 0}, "on_each_pair's_order": {"agree": 3, "disagree": 0}, "mean_difference": -4.97, "mean_absolute_difference_as_percent_of_the_mean_size": 7.1, "mean_absolute_difference_in_changes_between_members_as_percent_of_their_mean_size": 7.8}, "HSE06 against r²SCAN+rVV10": {"on_each_member's_sign": {"agree": 3, "disagree": 0}, "on_each_pair's_order": {"agree": 3, "disagree": 0}, "mean_difference": 40.2, "mean_absolute_difference_as_percent_of_the_mean_size": 57.3, "mean_absolute_difference_in_changes_between_members_as_percent_of_their_mean_size": 61.7}}}]}